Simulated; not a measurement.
{"series": "Ir on Si's site in Si, at each charge, as a scatterer of heat", "what_changes": "the charge", "about": "These values are gathered from the members' own records, and the series may have further members that aren't given here. A pair of members is compared in the methods that have both. The methods disagree on it if two put it in opposite orders, each by more than any stated margin, and it's otherwise too close to tell if one is within that margin. Signs are counted likewise. A percentage is null where the mean size is within the margin. Agreement between methods doesn't show that they're right.", "quantities": [{"quantity": "the thermal resistivity that 1e20 defects per cm³ add at 300 K, in m K/kW", "methods_and_checks": ["Each value is from VASP's force constants in that method, our T-matrix for one defect, and phono3py's Boltzmann equation, with our own sum over the three lowest branches. HSE06 and PBEsol take part of their force constants from r²SCAN, so the three aren't independent. Scattering by free carriers is left out, and for dopants that give them the measured added resistivity is typically four times r²SCAN's. For other impurities r²SCAN's is typically off by a factor of 1.6, either way. Both missed our pass mark of 1.5. Defects nearly always lower the conductivity, so the tally of signs says little here."], "members": [{"member": "a charge of +1", "r²SCAN": 12.1, "HSE06": 11.8, "PBEsol": 13.8}, {"member": "a charge of 0", "note": "It's rough in r²SCAN and PBEsol, for a reason that its own record gives.", "r²SCAN": 16.8, "PBEsol": 18.4}, {"member": "a charge of −1", "note": "It's rough in r²SCAN, for a reason that its own record gives.", "r²SCAN": 21.9}], "agreement": {"all methods": {"on_each_member's_sign": {"agree": 2, "disagree": 0}, "on_each_pair's_order": {"agree": 1, "disagree": 0}}, "PBEsol against r²SCAN": {"on_each_member's_sign": {"agree": 2, "disagree": 0}, "on_each_pair's_order": {"agree": 1, "disagree": 0}, "mean_difference": 1.65, "mean_absolute_difference_as_percent_of_the_mean_size": 11.4, "mean_absolute_difference_in_changes_between_members_as_percent_of_their_mean_size": 2.1}}}, {"quantity": "the fall in the conductivity, as a mean over directions, at 300 K with 1e20 defects per cm³, in per cent", "methods_and_checks": ["Each value is from VASP's force constants in that method, our T-matrix for one defect, and phono3py's Boltzmann equation, with our own sum over the three lowest branches. HSE06 and PBEsol take part of their force constants from r²SCAN, so the three aren't independent. Scattering by free carriers is left out, and for dopants that give them the measured added resistivity is typically four times r²SCAN's. For other impurities r²SCAN's is typically off by a factor of 1.6, either way. Both missed our pass mark of 1.5. Defects nearly always lower the conductivity, so the tally of signs says little here."], "members": [{"member": "a charge of +1", "r²SCAN": 65.9, "HSE06": 66.4, "PBEsol": 63.8}, {"member": "a charge of 0", "note": "It's rough in r²SCAN and PBEsol, for a reason that its own record gives.", "r²SCAN": 72.7, "PBEsol": 70.1}, {"member": "a charge of −1", "note": "It's rough in r²SCAN, for a reason that its own record gives.", "r²SCAN": 77.7}], "agreement": {"margin": 1.0, "all methods": {"on_each_member's_sign": {"agree": 2, "disagree": 0}, "on_each_pair's_order": {"agree": 1, "disagree": 0}}, "PBEsol against r²SCAN": {"on_each_member's_sign": {"agree": 2, "disagree": 0}, "on_each_pair's_order": {"agree": 1, "disagree": 0}, "mean_difference": -2.35, "mean_absolute_difference_as_percent_of_the_mean_size": 3.4, "mean_absolute_difference_in_changes_between_members_as_percent_of_their_mean_size": 7.4}}}, {"quantity": "the guest's mean stiffness against being moved alone, as a change in per cent from that of the atom that it replaces", "methods_and_checks": ["Each value is from VASP's force constants in that method, our T-matrix for one defect, and phono3py's Boltzmann equation, with our own sum over the three lowest branches. HSE06 and PBEsol take part of their force constants from r²SCAN, so the three aren't independent. Scattering by free carriers is left out, and for dopants that give them the measured added resistivity is typically four times r²SCAN's. For other impurities r²SCAN's is typically off by a factor of 1.6, either way. Both missed our pass mark of 1.5."], "members": [{"member": "a charge of +1", "r²SCAN": 32.0, "HSE06": 26.0, "PBEsol": 37.0}, {"member": "a charge of 0", "note": "It's rough in r²SCAN and PBEsol, for a reason that its own record gives.", "r²SCAN": 32.0, "PBEsol": 38.0}, {"member": "a charge of −1", "note": "It's rough in r²SCAN, for a reason that its own record gives.", "r²SCAN": 39.0}], "agreement": {"margin": 2.0, "all methods": {"on_each_member's_sign": {"agree": 2, "disagree": 0}, "on_each_pair's_order": {"agree": 0, "disagree": 0, "too_close_to_tell": 1}}, "PBEsol against r²SCAN": {"on_each_member's_sign": {"agree": 2, "disagree": 0}, "on_each_pair's_order": {"agree": 0, "disagree": 0, "too_close_to_tell": 1}, "mean_difference": 5.5, "mean_absolute_difference_as_percent_of_the_mean_size": 17.2, "mean_absolute_difference_in_changes_between_members_as_percent_of_their_mean_size": null}}}]}